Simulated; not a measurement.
{"formula": "CaRu2C2", "space_group": "I4/mmm", "property": "electric field gradients and quadrupole couplings", "method": {"name": "r²SCAN", "program": "dft", "known_error": "In our tests on 74 crystals, 83 quadrupole couplings of various elements lay typically 10% from the measured ones, and within 25% four times in five, though small ones can be far off."}, "notes": ["The gradients are for atoms at rest. Vzz is the tensor's principal value of largest size. A coupling is the size of eQVzz/h, for the isotope's tabulated quadrupole moment Q (Stone, IAEA, INDC(NDS)-0833, 2021)."], "caution": "Some of these results are doubtful; see the notes after them.", "structure": {"cell": {"a": 3.788, "c": 9.922}, "sites": [["Ca", "2a", 0, 0, 0], ["Ru", "4d", 0, 0.5, 0.25], ["C", "4e", 0, 0, 0.3291]], "relaxed_in": "r²SCAN", "starting_structure": "a guess, made by putting other elements into a structure that a learned potential had relaxed, and scaling its cell"}, "values": {"sites": {"Ca": {"Vzz_1e21_V_per_m2": -2.72, "asymmetry": 0.0, "Vzz_axis": "along c (towards a neighbouring C)", "isotope": "43Ca", "quadrupole_coupling_size_MHz": 2.68, "highest_NQR_line_MHz": 0.574}, "Ru": {"Vzz_1e21_V_per_m2": 11.8, "asymmetry": 0.0, "isotope": "101Ru", "quadrupole_coupling_size_MHz": 132, "highest_NQR_line_MHz": 39.5}, "C": {"Vzz_1e21_V_per_m2": 1.62, "asymmetry": 0.0}}}, "ground_state": {"method": "r²SCAN", "program": "dft", "energy_above_hull_meV_per_atom": 217, "magnetic_order": "none"}, "notes_on_the_results": {"notes": ["At Ru and C, a coarser mesh of k-points may change the gradient by up to a quarter, or by 0.04 × 10²¹ V/m² where it is small.", "The remaining notes are on the crystal's structure and ground state.", "Another structure of this formula, one from Alexandria in space group Fddd, lies 211 meV per atom below the crystal."]}, "run_times": {"this_property": ["r²SCAN single point with electric field gradients, 2 runs (5 atoms): 11 s (3,087 k-points) and 15 s (5,400 k-points) on 4 vCPUs (AMD EPYC)."]}}